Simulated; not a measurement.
{"formula": "Rb3Tm2SbTe6", "space_group": "C2/m", "property": "effective masses", "method": {"name": "r²SCAN+rVV10 without spin–orbit coupling or phonons, as the bare bands' conductivity masses, averaged over each edge's carriers at 300 K", "program": "Our DFT code and BoltzTraP2 26.3.1", "known_error": "We have no test with 4f electrons in the core, and in our tests against HSE06 with spin–orbit coupling, r²SCAN's mean masses were 8% off for the electrons of 12 semiconductors and 13% off for the holes of nine, which were mostly too light."}, "notes": ["A carrier's mass is the harmonic mean over directions.", "The distance to the next band is the least at one k-point, among the states within 0.1 eV of the edge.", "Spin–orbit coupling on its heavy atoms can change the masses markedly.", "Real 4f levels, which are left out, can lie within the gap, and then take the place of a band edge.", "Coordinates of k are in the reciprocal axes of the conventional cell.", "The remaining notes are on the crystal's structure and ground state.", "Tm is calculated as trivalent, with its 4f electrons held in the core, so their moment and levels are left out. Its PAW file is pslibrary's, regenerated with an added f projector that was set by agreement with VASP.", "Tm's empty 4f level may really lie below the conduction band, and narrow the gap.", "The ground state leaves out spin–orbit coupling, which may narrow its gap.", "The gap in r²SCAN+rVV10 is usually too narrow, unless a real 4f level lies inside it."], "structure": {"cell": {"a": 7.727, "b": 13.384, "c": 8.791, "beta": 107.03}, "sites": [["Rb", "2a", 0, 0, 0], ["Rb", "4g", 0, 0.3343, 0], ["Tm", "4h", 0, 0.1668, 0.5], ["Sb", "2d", 0, 0.5, 0.5], ["Te", "4i", 0.2305, 0, 0.698], ["Te", "8j", 0.2339, 0.3322, 0.6984]], "relaxed_in": "r²SCAN+rVV10", "starting_structure": "a calculated one from the Alexandria database"}, "values": {"electron_mass_mₑ": 1.4, "electron_masses_by_direction_mₑ": {"at 5° from the normal to the ab plane": 0.86, "at 5° from a": 1.7, "along b": 2.4}, "electron_density_of_states_mass_mₑ": 2.5, "effective_density_of_conduction_states_at_300_K_per_cm3": 9.9e+19, "conduction_bottom_at": "zone-boundary point k = (0, 1, 0)", "distance_to_the_next_conduction_band_eV": 0.04, "hole_mass_mₑ": 1.1, "hole_masses_by_direction_mₑ": {"along a": 0.75, "along b": 0.76, "normal to the ab plane": 14}, "hole_density_of_states_mass_mₑ": 5.0, "effective_density_of_valence_states_at_300_K_per_cm3": 2.8e+20, "valence_top_at": "near k = (0.22, 0, −0.07)", "distance_to_the_next_valence_band_eV": 0.16}, "ground_state": {"method": "r²SCAN+rVV10", "program": "our DFT code", "energy_above_hull_meV_per_atom": 0, "magnetic_order_without_4f_moments": "none"}, "run_times": {"this_property": ["Our DFT code, r²SCAN+rVV10 single point with band energies, 6 runs (12 atoms, 3×3×3 k-mesh): from 16 s (bands at 46 k-points) to 52 s (bands at 320 k-points) on 16 vCPUs (Intel Xeon), summing to 2.9 min.", "Our DFT code, r²SCAN+rVV10 single point with band energies (12 atoms, 3×3×3 k-mesh, bands at 1 k-point): 10 s on 4 vCPUs (Intel Xeon).", "BoltzTraP2, band interpolation and Boltzmann transport (12 atoms, 9 bands, 617 irreducible k-points): 27 s on 4 vCPUs (AMD EPYC).", "Together these used 49 vCPU-minutes."]}}